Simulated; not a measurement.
{"material": "amorphous As₅₀Sb₁₂Sn₈Te₃₀", "nominal_atomic_percent": {"As": 50.0, "Sb": 12.0, "Sn": 8.0, "Te": 30.0}, "how_its_cells_were_made": "A learned potential (a NEP) cooled 6 melts of about 100 atoms (starting temperature 1200 K) at 0.7 K/ps, under 0.3 GPa, and another, PET-MAD, annealed them. VASP, in r²SCAN+rVV10 without spin, then relaxed each glass's atoms and volume at 0 K. The melts were cooled under a load, which was chosen to bring six trial glasses near their measured densities. So fast a quench leaves more disorder than a real glass has, and the composition may really crystallise or unmix.", "cell": "Number 1 of 6. One cell's values scatter about the glass's.", "atoms_in_the_cell": {"As": 50, "Sb": 12, "Sn": 8, "Te": 30}, "structure": {"method": "A learned potential's quench, last relaxed in r²SCAN+rVV10 by our DFT code.", "cubic_cell_side_angstrom": 14.43, "positions_angstrom": {"As": [[0.98, 2.86, 6.11], [2.67, 5.64, 10.6], [6.73, 13.84, 4.13], [3.42, 14.32, 4.87], [6.85, 12.34, 0.83], [5.06, 13.39, 2.31], [0.44, 12.37, 6.21], [12.21, 9.83, 7.71], [11.43, 2.78, 13.74], [9.63, 8.23, 5.91], [9.48, 8.1, 9.52], [8.61, 12.12, 11.19], [13.6, 1.19, 6.39], [8.34, 10.58, 3.59], [4.5, 4.71, 9.15], [12.91, 11.53, 0.23], [2.71, 9.42, 11.81], [14.22, 3.24, 12.51], [6.46, 9.38, 12.66], [8.49, 12.95, 2.65], [11.21, 7.54, 7.77], [10.4, 11.68, 0.3], [9.58, 11.82, 8.9], [1.21, 2.74, 3.69], [13.87, 1.19, 11.17], [10.98, 4.61, 0.9], [11.27, 0.99, 1.02], [14.32, 2.86, 9.37], [3.67, 9.47, 8.64], [10.64, 10.5, 5.82], [12.92, 13.45, 13.1], [10.75, 6.63, 13.88], [1.27, 8.76, 13.68], [1.53, 0.28, 3.36], [0.51, 2.35, 0.29], [4.32, 8.36, 6.49], [13.94, 13.93, 4.55], [4.79, 12.08, 11.04], [13.1, 5.17, 2.02], [6.48, 7.27, 7.06], [10.47, 13.89, 13.61], [6.74, 10.59, 10.51], [6.82, 9.98, 1.63], [8.04, 9.06, 7.67], [13.65, 0.27, 0.72], [12.9, 7.62, 0.09], [6.0, 6.68, 9.38], [1.75, 3.37, 10.95], [2.71, 12.02, 5.41], [4.39, 10.77, 13.1]], "Sb": [[9.59, 0.98, 7.53], [2.03, 0.33, 11.23], [8.82, 4.95, 6.8], [6.31, 1.31, 10.19], [14.21, 9.25, 5.96], [8.82, 3.14, 12.99], [7.64, 1.95, 3.9], [11.7, 6.92, 3.73], [0.2, 6.4, 12.87], [0.78, 14.25, 8.11], [2.99, 1.35, 7.07], [13.32, 9.65, 12.79]], "Sn": [[5.13, 3.29, 0.3], [3.04, 5.18, 3.44], [7.95, 6.08, 2.49], [2.69, 12.56, 0.36], [4.61, 7.59, 0.84], [4.85, 10.83, 3.2], [0.82, 6.06, 8.57], [11.87, 4.02, 10.33]], "Te": [[12.98, 2.92, 3.43], [9.76, 4.51, 4.04], [4.61, 7.51, 12.09], [12.27, 10.11, 3.8], [13.83, 6.44, 5.62], [5.71, 3.71, 11.57], [11.29, 3.74, 7.43], [9.07, 1.35, 10.82], [7.56, 13.3, 8.05], [3.29, 5.94, 6.75], [9.87, 10.27, 12.54], [4.67, 2.81, 3.19], [6.48, 10.84, 5.48], [0.85, 10.82, 1.99], [11.56, 13.52, 8.7], [12.93, 6.79, 10.51], [2.71, 1.18, 13.92], [6.94, 5.69, 14.37], [1.24, 12.17, 12.25], [3.74, 11.98, 7.85], [10.06, 0.43, 4.79], [5.76, 14.07, 12.43], [6.99, 2.73, 6.71], [2.7, 9.0, 3.14], [2.75, 5.38, 0.5], [1.08, 9.0, 8.81], [8.39, 5.67, 9.95], [9.76, 8.06, 1.49], [7.64, 1.46, 0.5], [5.62, 7.04, 3.66]]}}, "density": {"method": "The volume that VASP's r²SCAN+rVV10 gave after the learned potential's quench.", "known_error": "It was about 4% under the measured density in 32 chalcogenide glasses and films.", "g_per_cm3": 5.52}, "thermal_conductivity": {"method": "Calculated by the harmonic theory of Allen and Feldman, in r²SCAN+rVV10 without spin, by our plane-wave PAW DFT code. That relaxed the cell's atoms again at its volume, to 0.003 eV/Å, and found its force constants by perturbation theory, at 300 eV and Γ. They were interpolated to 4×4×4 wavevectors. The long-ranged forces of the Born charges are left out in this cell, where the filled and empty levels at that k-point, which may be a defect's, lie within 0.5 eV, and the levels there are smeared by 0.05 eV. A mode's diffusivity sums its couplings to the others by the heat flux, and we gave that sum's delta function a Gaussian's standard deviation of 0.35 meV, which is four spacings of the lower half of the modes. The modes have Bose–Einstein statistics, and the structure is frozen at every temperature. Anharmonicity, the long free paths of sound waves, any electrons' heat and a film's interfaces are left out.", "known_error": "It usually reads low, and it failed its check on changes. For about 35 chalcogenide glasses and films at room temperature, it gave a median of about 0.75 of the measured value, and 0.6 to 1.15 for eight in ten. Most bulk selenides read about 0.7, as did Ge₂Sb₂Te₅, the best-measured film, while one laboratory's films and two Te-rich glasses mostly read high. It followed the changes among bulk Ge–Ga–Se glasses, but among like tellurides it did worse than assuming none. Other temperatures are unchecked, and many such glasses soften or crystallise below 600 K.", "at_300_k_w_per_m_k": 0.155, "along_x_y_and_z_at_300_k_w_per_m_k": [0.156, 0.159, 0.149], "by_temperature_w_per_m_k": {"100 K": 0.144, "150 K": 0.15, "200 K": 0.153, "250 K": 0.154, "300 K": 0.155, "400 K": 0.155, "500 K": 0.156, "600 K": 0.156}}, "run_times": ["r²SCAN+rVV10 relaxation, perturbation theory and Allen–Feldman sums in our DFT code (100 atoms): 928 s on 16 vCPUs (AMD EPYC)."]}